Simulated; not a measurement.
{"formula": "TiNbFe4", "space_group": "F-43m", "property": "surface energy and work function", "of": {"face": "(1 0 0)", "terminations": ["2 Fe, with Nb at 0.86 Å beneath it as cut", "Ti, with 2 Fe at 0.86 Å beneath it as cut"]}, "method": {"name": "r²SCAN on a slab", "program": "dft", "known_error": "In our r²SCAN tests on four faces of Fe and Ni, work functions were 0.25 to 1.0 eV too low, and Fe's mean surface energy matched measurement; other magnets' are untested."}, "notes": ["The slab was started in the crystal's magnetic order, and no other was tried at the face.", "The surface stress is rough: in our test on one face of a metal, it went from 0.8 to 1.9 N/m with the mesh and the thickness.", "The moments are sizes, for each element's outermost atoms, however deep those lie. Each is within a sphere whose radius is about 0.4 of its atom's shortest bond, so a change in that bond at the face changes the value by that alone.", "The cut breaks 25.6 Ti–Fe (2.84 Å), 17.0 Fe–Fe (2.43 Å), 17.0 Nb–Fe (2.84 Å) and 8.5 Ti–Nb (2.97 Å) bonds per nm², for the two new faces together.", "The slab's two sides differ, so its energy and stress are their means, and any pair of numbers is in the order of the terminations.", "The slab is bare and stoichiometric. A learned potential (PET-OMat) chose its cut and starting positions, from which r²SCAN relaxed it, with its middle held. A reconstruction may have been missed, and no other thickness was tried.", "The remaining notes are on the crystal's structure and ground state.", "r²SCAN puts the magnetic metals Cr, Fe and Co too low in energy beside many of their compounds, so one that has been made can seem unstable, most of all where that element is among its competing phases.", "r²SCAN can give a metal moments that are too large, or that the real one lacks, and can choose the wrong order."], "caution": "The crystal's structure or ground state is in some doubt; see the notes after the results.", "values": {"mean_surface_energy_J_per_m2": 2.69, "work_function_eV": [4.09, 3.71], "mean_tensile_surface_stress_averaged_over_directions_N_per_m": 1.5, "outer_atoms_move_out_from_slab_middle_A": [{"Fe": -0.04}, {"Ti": -0.23}], "moment_within_spheres_of_topmost_atoms_μB": [{"Fe": 2.88, "Nb": 1.07, "Ti": 0.94}, {"Fe": 2.76, "Nb": 0.71, "Ti": 1.31}], "their_moment_within_spheres_in_the_crystal_μB": [{"Fe": 2.44, "Nb": 0.71, "Ti": 0.88}, {"Fe": 2.44, "Nb": 0.71, "Ti": 0.88}]}, "structure": {"cell": {"a": 6.853}, "sites": [["Ti", "4a", 0, 0, 0], ["Nb", "4c", 0.25, 0.25, 0.25], ["Fe", "16e", 0.6252, 0.6252, 0.6252]], "relaxed_in": "r²SCAN", "starting_structure": "a calculated one from the Alexandria database", "slab": {"atoms": 18, "thickness_A": 10.3, "surface_cell": {"a": 4.85, "b": 4.85, "gamma": 90.0}}}, "ground_state": {"method": "r²SCAN", "program": "dft", "energy_above_hull_meV_per_atom": 15, "magnetic_order": "ferrimagnetic"}, "notes_on_the_results": {"notes": ["Another cut of this face gives 2.71 J/m², as the mean of its two sides.", "Another cut of this face gives 2.73 J/m².", "The remaining notes are on the crystal's structure and ground state.", "Learned potentials relaxed some other structures of this formula and put them higher, and DFT didn't calculate them, so one may still be lower."]}, "run_times": {"this_property": ["The learned potential PET-OMat, first guess at the structure, which DFT may not use (6 atoms): 10 s on 4 vCPUs (Intel Xeon).", "The learned potential PET-OMat, screening and relaxations of candidate slabs, 3 runs (at most 96 atoms): from 29 s (1 face) to 2.2 min (7 faces) on 16 vCPUs (AMD EPYC), summing to 3.4 min.", "r²SCAN relaxation in a fixed cell, 8 runs (spin-polarised, cell with vacuum): from 32 s (18 atoms, 64 k-points, 5 steps) to 9.6 min (36 atoms, 32 k-points, 5 steps) on 16 vCPUs, summing to 26 min.", "r²SCAN single point, 12 runs (spin-polarised): from 19 s (18 atoms, 144 k-points, cell with vacuum) to 11 min (60 atoms, 48 k-points, cell with vacuum) on 16 vCPUs, summing to 40 min.", "r²SCAN single point, 2 runs (6 atoms, spin-polarised): 3.2 min (2,448 k-points) and 3.4 min (2,736 k-points) on 4 vCPUs (Intel Xeon).", "Together these used 19 vCPU-hours.", "These runs were for 8 cuts of its faces together."]}}